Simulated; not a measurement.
{"formula": "SrAg2SnSe2S2", "space_group": "C2", "property": "dielectric response", "method": {"name": "r²SCAN perturbation theory for the field, and r²SCAN+rVV10 finite displacements for the vibrations, at 0 K", "program": "dft", "known_error": "In our tests against measurements, in r²SCAN, electronic permittivities over 5, in transition metals' compounds, were typically 16% too high (12 crystals), and static ones under 20 in those compounds were 13% off (10, mostly measured at room temperature)."}, "notes": ["In our tests on crystals that have gaps under 1.5 eV and no Pb or Bi, the electronic permittivity was up to 40% off.", "The indices and the reflectance, at normal incidence, hold well below the gap and above the vibrations, and the polarisability is by Clausius and Mossotti's relation. A single permittivity is a mean over directions, and the single index and the reflectance follow from the mean electronic permittivity. The principal indices are listed lowest first, and the birefringence is their spread.", "Tensors have x along a and y in the plane of a and b, and a Born tensor is that of the atom at its site's listed position, with a row for each direction of the field.", "The listed frequencies are harmonic, at Γ and transverse, with each degenerate set given once. Stability away from Γ wasn't calculated.", "The static permittivity is for a cell that keeps its shape, so it leaves out any part from a piezoelectric strain.", "The values leave out spin–orbit coupling.", "The remaining notes are on the crystal's structure and ground state.", "r²SCAN+rVV10 puts Cu's and Ag's filled d levels too high, so such a compound's gap is typically 0.6 to 1.1 eV too narrow, and can close."], "caution": "Some of these results are doubtful; see the notes after them.", "values": {"static_permittivity": 14.6, "electronic_permittivity": 6.98, "ionic_permittivity": 7.62, "refractive_index": 2.64, "principal_refractive_indices": [2.439, 2.684, 2.788], "birefringence": 0.35, "reflectance_below_the_gap": 0.203, "electronic_polarisability_Å3_per_formula_unit": 31.7, "static_permittivity_tensor": [[11.8, 0, -2.3], [0, 14.6, 0], [-2.3, 0, 17.3]], "electronic_permittivity_tensor": [[6.4, 0, -0.6], [0, 7.78, 0], [-0.6, 0, 6.75]], "born_charges_e": [{"site": "Ag", "mean": 1.08, "tensor": [[0.94, 0.12, -0.36], [-0.03, 1.36, -0.09], [-0.38, -0.16, 0.95]]}, {"site": "Sr", "mean": 2.74, "tensor": [[2.95, 0, 0.03], [0, 2.43, 0], [0.06, 0, 2.82]]}, {"site": "Sn", "mean": 3.06, "tensor": [[2.89, 0, 0.28], [0, 3.29, 0], [0.24, 0, 3.01]]}, {"site": "Se", "mean": -1.9, "tensor": [[-1.62, -0.31, 0.06], [-0.35, -2.03, 0.39], [0.08, 0.13, -2.06]]}, {"site": "S", "mean": -2.08, "tensor": [[-2.24, -0.25, 0.14], [-0.53, -2.19, 0.36], [0.15, 0.24, -1.8]]}], "infrared_active_frequencies_cm-1": [43, 47, 47, 57, 67, 70, 83, 98, 106, 111, 121, 126, 144, 156, 169, 217, 238, 246, 258, 340, 348], "permittivity_that_each_adds": [0.37, 0.34, 0.08, 0.73, 1.66, 0.01, 0.52, 0.41, 0.27, 0.29, 0.52, 0.23, 1.06, 0.01, 0.06, 0.21, 0.24, 0.16, 0.12, 0.16, 0.16], "other_optical_frequencies_cm-1": [], "highest_polar_longitudinal_frequency_cm-1": 363}, "structure": {"cell": {"a": 10.641, "b": 7.027, "c": 7.218, "beta": 132.26}, "sites": [["Ag", "4c", 0.1878, 0, 0.6705], ["Sr", "2a", 0, -0.0101, 0], ["Sn", "2b", 0, 0.5036, 0.5], ["Se", "4c", 0.1782, 0.2902, 0.8809], ["S", "4c", 0.1791, 0.6978, 0.485]], "relaxed_in": "r²SCAN+rVV10", "starting_structure": "a calculated one from the Open Quantum Materials Database"}, "ground_state": {"method": "r²SCAN+rVV10", "program": "dft", "energy_above_hull_meV_per_atom": 25, "magnetic_order": "none"}, "notes_on_the_results": {"notes": ["The least direct gap is only 0.81 eV in r²SCAN+rVV10, whose gaps are usually too narrow, so the electronic permittivity and the figures that grow with it may be too large. In our tests r²SCAN's ε∞ was 7% above measurement in GaAs, but 29% in Cu₂O, whose band edge has d states.", "Of the 7.62 that the ions add to the mean permittivity, 1.66 comes from the vibration at 67 cm⁻¹ (kinetic energy 70% Sr and 17% Sn), 1.06 from that at 144 cm⁻¹ (55% S, 18% Sn and 18% Se) and 0.73 from that at 57 cm⁻¹ (54% Ag, 20% Sr, 13% Se and 12% Sn). The lowest vibration that adds 0.1 or more is at 43 cm⁻¹ (62% Ag, 19% Se and 12% Sr), and adds 0.37. The polar vibrations' mean frequency, weighted by what each adds and taken over inverse squares, is 77 cm⁻¹.", "The lowest optical vibration's kinetic energy is 62% Ag, 19% Se and 12% Sr, and the highest one's 80% S and 19% Sn."]}, "run_times": {"this_property": ["r²SCAN+rVV10 finite-difference Γ-point phonons with their ground state (8 atoms, 108 k-points): 96 s on 16 vCPUs (AMD EPYC).", "r²SCAN DFPT permittivity and Born charges with their ground state (8 atoms, 108 k-points, further k-points of its own for the field's response): 50 s on 16 vCPUs (AMD EPYC).", "Together these used 39 vCPU-minutes."]}}